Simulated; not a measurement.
{"material": "amorphous Al₁O₀.₆N₀.₆ on Si₃Ge", "family": "amorphous insulators on silicon, germanium and other cubic channels", "design": {"channel": "Si3Ge", "host": "Al", "guest": "Al", "share": 0.5, "nitrogen": 0.5}, "what": "one periodic stack of amorphous Al₁O₀.₆N₀.₆ and Si₃Ge(001), with two interfaces", "formula": "Al71Ge24N49O49Si64", "method": "A stack is periodic, with two abrupt interfaces on Si₃Ge(001), and has no native oxide, interlayer, hydrogen or fixed charge. The insulator has just enough extra anions to take the electrons of the faces' cut bonds. The channel is an unstrained, ordered cell of eight atoms, and not a random alloy. The insulator was melted and quenched between the faces by the learned potential PET-MAD, with every mass set to 25 u, under restraints that keep the channel whole, its back bonds free of anions, the anions apart and the film unpolarised. Then r²SCAN relaxed it for up to about eight steps at one k-point, with the channel's inner planes held, and lined up the two sides by the potentials at their atoms. The insulator's edges are medians over 6 cells of the glass alone, which PET-MAD quenched and r²SCAN relaxed. They are from PBE0 with 1/ε∞ of exact exchange, in one snapshot of PET-MAD's zero-point and 300 K vibrations. The channel's edges are HSE06's at r²SCAN's lattice, with the valence edge raised as spin–orbit coupling raises r²SCAN's. The code is our DFT code, but for the channel's lattice and spin–orbit shift and the glass's ε∞, which are VASP's.", "check_against_measurements": {"summary": "This method failed its check, against internal photoemission from one group on 12 channels and photoemission from seven groups on silicon. Between channels, a change in the insulator's conduction edge over the channel's valence edge was 0.68 eV off (root mean square), where 0.5 was allowed and predicting no change gives 0.70. A change of insulator was 0.69 eV off for electrons, against 0.64, and 0.87 for holes, against 0.92. Without silica, both were about twice as far off as predicting no change. Against internal photoemission, the conduction edges of insulators other than silica lay 0.5 eV too low on silicon, on average, and 0.5 eV too high on germanium. Barriers for holes were 0.7 eV too high on average, and Al₂O₃'s and HfO₂'s on silicon 0.9 to 2.3 eV too high. Nine of the alloy channels weren't compared, SiGe among them. The channel's gap, which the barrier for electrons subtracts, is unchecked, as are the density, the permittivity and the bonds.", "properties": {}}, "caveats": ["The potential feels no long-range field, and it sets where the ions near the interface end up, and so the interface's dipole. Melting eight pairs again in r²SCAN moved their mean barriers by up to 0.7 eV, and the standard errors leave that out.", "A stack has a gap if r²SCAN gives it over 0.3 eV at its one k-point. The others are averaged in, and the mean is unsound if they are the majority.", "By our own rule, a cell is partly crystallised if its cations' strongest Bragg peak is over half a perfect crystal's. Glassy ones have 0.15 to 0.4 of it, and some lie between.", "The hybrid's gaps of these glasses can miss those of real films by about 2 eV either way. Silica's is 9.9 eV against a measured 8.9 (Afanas'ev and Stesmans, 2000)."], "against_photoemission": "This very pair wasn't compared. In the check's Al₂O₃ on Si, the insulator's conduction edge over the channel's valence edge is 1.37 eV below the median of 4 series of measurements (whose values span 0.6 eV), and the barrier for holes is 1.87 eV above the median of 6 series of measurements (whose values span 1.0 eV). In the check's AlN on Si, the insulator's conduction edge over the channel's valence edge is 1.70 eV below one group's measured value, and the barrier for holes is 0.53 eV below what follows from that group's gap of the insulator. Nitrogen moves the valence edge, and this design may miss by another amount.", "this_stack": {"electron_barrier_ev": null, "hole_barrier_ev": null, "r2scan_gap_at_one_k_point_ev": 0.725}, "mean_of_all_stacks": {"electron_barrier_ev": null, "hole_barrier_ev": null, "percent_with_a_gap": 60.0}, "partly_crystallised": false, "strongest_bragg_peak_of_the_cations": 0.167, "mean_atom_of_the_channel_faces": {"bonds_to_insulator_anions": 1.938, "bonds_to_insulator_cations": 0.188, "bonds_along_the_face": 0.0, "share_with_under_four_bonds": 0.062}, "largest_force_left_ev_angstrom": 0.152, "quench_ps": 13.8, "structure_from_learned_potential": {"lattice_angstrom": [[10.99, 0.0, 0.0], [0.0, 10.99, 0.0], [0.0, 0.0, 31.855]], "sites_fractional": [["Si", 0.0264, 0.9905, 0.4291], ["Si", 0.244, 0.2602, 0.4367], ["Si", 0.939, 0.4677, 0.442], ["Si", 0.2417, 0.7383, 0.4247], ["Si", 0.5435, 0.0467, 0.4374], ["Si", 0.7354, 0.2675, 0.432], ["Si", 0.513, 0.5358, 0.4353], ["Si", 0.7077, 0.7177, 0.4409], ["Ge", 0.1111, 0.3824, 0.3944], ["Si", 0.37, 0.1243, 0.3943], ["Ge", 0.1236, 0.8654, 0.3815], ["Si", 0.3765, 0.6222, 0.3865], ["Ge", 0.6161, 0.3875, 0.3864], ["Si", 0.8819, 0.1331, 0.3957], ["Ge", 0.6428, 0.8907, 0.394], ["Si", 0.8585, 0.6222, 0.395], ["Si", 0.0014, 0.2509, 0.3476], ["Ge", 0.2563, 0.0047, 0.3444], ["Si", 0.9858, 0.7386, 0.3457], ["Ge", 0.2437, 0.4984, 0.3456], ["Si", 0.4915, 0.2492, 0.3471], ["Ge", 0.7631, 0.0083, 0.3466], ["Si", 0.5068, 0.7574, 0.3477], ["Ge", 0.752, 0.5026, 0.3441], ["Si", 0.1236, 0.1264, 0.3019], ["Si", 0.3764, 0.3736, 0.3019], ["Si", 0.1236, 0.6264, 0.3019], ["Si", 0.3764, 0.8736, 0.3019], ["Si", 0.6236, 0.1264, 0.3019], ["Si", 0.8764, 0.3736, 0.3019], ["Si", 0.6236, 0.6264, 0.3019], ["Si", 0.8764, 0.8736, 0.3019], ["Si", 0.9986, 0.0014, 0.2597], ["Si", 0.2514, 0.2486, 0.2597], ["Si", 0.9986, 0.5014, 0.2597], ["Si", 0.2514, 0.7486, 0.2597], ["Si", 0.4986, 0.0014, 0.2597], ["Si", 0.7514, 0.2486, 0.2597], ["Si", 0.4986, 0.5014, 0.2597], ["Si", 0.7514, 0.7486, 0.2597], ["Ge", 0.1236, 0.3736, 0.2166], ["Si", 0.3764, 0.1264, 0.2166], ["Ge", 0.1236, 0.8736, 0.2166], ["Si", 0.3764, 0.6264, 0.2166], ["Ge", 0.6236, 0.3736, 0.2166], ["Si", 0.8764, 0.1264, 0.2166], ["Ge", 0.6236, 0.8736, 0.2166], ["Si", 0.8764, 0.6264, 0.2166], ["Si", 0.9986, 0.2486, 0.1725], ["Ge", 0.2514, 0.0014, 0.1725], ["Si", 0.9986, 0.7486, 0.1725], ["Ge", 0.2514, 0.5014, 0.1725], ["Si", 0.4986, 0.2486, 0.1725], ["Ge", 0.7514, 0.0014, 0.1725], ["Si", 0.4986, 0.7486, 0.1725], ["Ge", 0.7514, 0.5014, 0.1725], ["Si", 0.1236, 0.1264, 0.1294], ["Si", 0.3764, 0.3736, 0.1294], ["Si", 0.1236, 0.6264, 0.1294], ["Si", 0.3764, 0.8736, 0.1294], ["Si", 0.6236, 0.1264, 0.1294], ["Si", 0.8764, 0.3736, 0.1294], ["Si", 0.6236, 0.6264, 0.1294], ["Si", 0.8764, 0.8736, 0.1294], ["Si", 0.999, 0.0055, 0.0863], ["Si", 0.2516, 0.2517, 0.0849], ["Si", 0.9944, 0.5068, 0.0881], ["Si", 0.2525, 0.7476, 0.0862], ["Si", 0.5017, 0.0044, 0.0847], ["Si", 0.7564, 0.2452, 0.0851], ["Si", 0.4956, 0.5071, 0.0865], ["Si", 0.7496, 0.7489, 0.0866], ["Ge", 0.1184, 0.3834, 0.0452], ["Si", 0.3867, 0.1391, 0.0404], ["Ge", 0.1232, 0.8761, 0.045], ["Si", 0.3752, 0.629, 0.0397], ["Ge", 0.6376, 0.3911, 0.0479], ["Si", 0.8863, 0.1258, 0.0381], ["Ge", 0.628, 0.8711, 0.0414], ["Si", 0.8781, 0.6326, 0.0434], ["Si", 0.9925, 0.2797, 0.9974], ["Ge", 0.2771, 0.9789, 0.0015], ["Si", 0.0029, 0.7524, 1.0], ["Ge", 0.212, 0.5335, 0.9956], ["Si", 0.5156, 0.283, 0.0029], ["Ge", 0.7953, 0.9527, 0.995], ["Si", 0.4846, 0.7692, 0.9968], ["Ge", 0.7725, 0.4934, 0.995], ["Al", 0.4171, 0.5375, 0.5274], ["Al", 0.0248, 0.7735, 0.6555], ["Al", 0.2245, 0.7673, 0.5852], ["N", 0.9103, 0.4649, 0.7112], ["N", 0.2292, 0.4859, 0.932], ["Al", 0.6278, 0.4451, 0.8731], ["Al", 0.5145, 0.777, 0.5772], ["Al", 0.4008, 0.8206, 0.6738], ["O", 0.7519, 0.4505, 0.5465], ["N", 0.7277, 0.2408, 0.77], ["O", 0.2161, 0.2048, 0.7815], ["N", 0.3321, 0.5055, 0.6773], ["N", 0.3276, 0.2154, 0.687], ["Al", 0.9712, 0.3275, 0.6791], ["Al", 0.1049, 0.3655, 0.9184], ["O", 0.136, 0.759, 0.8207], ["Al", 0.4507, 0.123, 0.6544], ["Al", 0.3869, 0.9585, 0.7457], ["Al", 0.7204, 0.171, 0.9369], ["Al", 0.8405, 0.0375, 0.5641], ["Al", 0.9941, 0.7794, 0.562], ["N", 0.5751, 0.4362, 0.8167], ["O", 0.4457, 0.7055, 0.5282], ["Al", 0.0179, 0.4034, 0.7535], ["N", 0.2543, 0.4955, 0.5165], ["O", 0.0056, 0.5017, 0.4926], ["Al", 0.7519, 0.4238, 0.6849], ["N", 0.4152, 0.1358, 0.5991], ["O", 0.5759, 0.6005, 0.876], ["N", 0.6378, 0.9891, 0.8286], ["Al", 0.9241, 0.4568, 0.8421], ["N", 0.9278, 0.0978, 0.6096], ["O", 0.2681, 0.9256, 0.5545], ["Al", 0.448, 0.3075, 0.5848], ["Al", 0.3426, 0.9001, 0.9222], ["N", 0.1317, 0.7451, 0.531], ["Al", 0.1455, 0.6107, 0.4985], ["N", 0.6616, 0.7004, 0.5846], ["O", 0.4327, 0.3813, 0.9778], ["Al", 0.8236, 0.6998, 0.782], ["Al", 0.0996, 0.8294, 0.8722], ["N", 0.0324, 0.9779, 0.772], ["O", 0.8729, 0.7177, 0.6576], ["N", 0.3977, 0.3799, 0.7619], ["Al", 0.1546, 0.6508, 0.9217], ["Al", 0.8904, 0.834, 0.9114], ["Al", 0.9159, 0.633, 0.705], ["N", 0.6491, 0.7125, 0.7979], ["N", 0.4726, 0.4869, 0.5808], ["Al", 0.7073, 0.4975, 0.4942], ["N", 0.9899, 0.9549, 0.8781], ["Al", 0.8249, 0.191, 0.7261], ["O", 0.4698, 0.0972, 0.7467], ["N", 0.0352, 0.3742, 0.5629], ["O", 0.1769, 0.0695, 0.6303], ["Al", 0.5407, 0.0811, 0.563], ["O", 0.9259, 0.1393, 0.5284], ["Al", 0.4692, 0.0018, 0.8307], ["Al", 0.849, 0.4058, 0.9205], ["Al", 0.6292, 0.3684, 0.767], ["N", 0.0073, 0.2372, 0.7284], ["Al", 0.5065, 0.2908, 0.4833], ["N", 0.7756, 0.0212, 0.7372], ["N", 0.0924, 0.9807, 0.4763], ["O", 0.3054, 0.8149, 0.4661], ["Al", 0.439, 0.3389, 0.8277], ["O", 0.4869, 0.3612, 0.8878], ["Al", 0.0719, 0.1238, 0.5036], ["O", 0.4362, 0.1737, 0.8346], ["N", 0.4553, 0.9835, 0.8901], ["Al", 0.641, 0.4658, 0.592], ["N", 0.7562, 0.6649, 0.4893], ["Al", 0.77, 0.7318, 0.5417], ["O", 0.9909, 0.4524, 0.8936], ["Al", 0.3868, 0.7351, 0.7621], ["O", 0.7642, 0.6749, 0.7287], ["Al", 0.1588, 0.2823, 0.828], ["Al", 0.4622, 0.4793, 0.7166], ["O", 0.8598, 0.8776, 0.5491], ["O", 0.8556, 0.2229, 0.9124], ["O", 0.5563, 0.7114, 0.9578], ["O", 0.2278, 0.0183, 0.731], ["O", 0.4993, 0.232, 0.5347], ["Al", 0.1265, 0.8703, 0.7334], ["Al", 0.6171, 0.7275, 0.7395], ["N", 0.0967, 0.2478, 0.9599], ["N", 0.3831, 0.8698, 0.9771], ["O", 0.8756, 0.1061, 0.8296], ["O", 0.6243, 0.1495, 0.894], ["Al", 0.9148, 0.4894, 0.5472], ["Al", 0.6566, 0.6696, 0.9187], ["N", 0.6171, 0.1816, 0.4557], ["N", 0.8071, 0.3904, 0.4593], ["N", 0.8118, 0.2662, 0.671], ["Al", 0.6992, 0.834, 0.8339], ["N", 0.3756, 0.8855, 0.7987], ["O", 0.3749, 0.9814, 0.67], ["Al", 0.1006, 0.1203, 0.7552], ["N", 0.7331, 0.5246, 0.9376], ["Al", 0.4639, 0.1627, 0.8914], ["Al", 0.0062, 0.2058, 0.5747], ["Al", 0.7909, 0.6517, 0.6165], ["Al", 0.3702, 0.3833, 0.9283], ["N", 0.5511, 0.6888, 0.444], ["N", 0.5261, 0.8654, 0.7183], ["N", 0.9772, 0.7485, 0.7458], ["N", 0.0265, 0.9217, 0.6866], ["N", 0.1095, 0.6601, 0.9764], ["N", 0.0782, 0.8395, 0.6075], ["N", 0.7245, 0.8144, 0.8921], ["Al", 0.6331, 0.9759, 0.8951], ["O", 0.0123, 0.7185, 0.8985], ["Al", 0.1383, 0.3787, 0.5121], ["N", 0.6153, 0.4286, 0.7144], ["Al", 0.2664, 0.0679, 0.5823], ["Al", 0.1533, 0.442, 0.5982], ["O", 0.5347, 0.9249, 0.5596], ["N", 0.5366, 0.4653, 0.486], ["Al", 0.1896, 0.153, 0.9263], ["O", 0.1484, 0.1433, 0.554], ["Al", 0.199, 0.8778, 0.5055], ["N", 0.902, 0.6416, 0.5701], ["Al", 0.3682, 0.5735, 0.621], ["O", 0.6969, 0.1013, 0.581], ["O", 0.8487, 0.8388, 0.8117], ["O", 0.485, 0.6355, 0.733], ["Al", 0.5398, 0.6025, 0.821], ["Al", 0.9553, 0.134, 0.8791], ["O", 0.0221, 0.3656, 0.8095], ["N", 0.9049, 0.8423, 0.9696], ["O", 0.6174, 0.2194, 0.9735], ["Al", 0.6149, 0.0185, 0.7173], ["N", 0.1507, 0.5314, 0.7584], ["O", 0.0788, 0.6391, 0.6778], ["Al", 0.9127, 0.9217, 0.7326], ["O", 0.3361, 0.2224, 0.9197], ["Al", 0.0603, 0.6575, 0.7855], ["O", 0.3723, 0.3095, 0.4551], ["O", 0.5066, 0.9514, 0.4749], ["Al", 0.4667, 0.7957, 0.4809], ["Al", 0.2112, 0.606, 0.7058], ["N", 0.138, 0.2505, 0.4762], ["Al", 0.2909, 0.49, 0.7895], ["O", 0.9225, 0.5887, 0.809], ["N", 0.3705, 0.6326, 0.8087], ["O", 0.2899, 0.3505, 0.6059], ["O", 0.2138, 0.5931, 0.6006], ["O", 0.1418, 0.6498, 0.4456], ["O", 0.2787, 0.3906, 0.8349], ["O", 0.1046, 0.3722, 0.6503], ["N", 0.8868, 0.3781, 0.9771], ["O", 0.7324, 0.0113, 0.9442], ["Al", 0.3574, 0.2269, 0.7459], ["Al", 0.9478, 0.9623, 0.8209], ["Al", 0.7365, 0.1005, 0.7993], ["N", 0.2532, 0.7819, 0.892], ["Al", 0.2426, 0.0713, 0.679], ["Al", 0.7109, 0.1905, 0.6312], ["O", 0.2262, 0.0064, 0.9435], ["O", 0.742, 0.5065, 0.6353], ["O", 0.7851, 0.4135, 0.8654], ["N", 0.1085, 0.2165, 0.8775], ["Al", 0.0345, 0.9924, 0.6325], ["N", 0.2729, 0.7711, 0.7193], ["Al", 0.299, 0.765, 0.8354], ["N", 0.3896, 0.7478, 0.62], ["O", 0.6054, 0.104, 0.6681], ["O", 0.6052, 0.3093, 0.6115], ["Al", 0.2672, 0.3523, 0.6617]]}, "structure_after_r2scan": {"lattice_angstrom": [[10.99, 0.0, 0.0], [0.0, 10.99, 0.0], [0.0, 0.0, 31.855]], "sites_fractional": [["Si", 0.025, 0.9856, 0.4295], ["Si", 0.2403, 0.251, 0.4361], ["Si", 0.9337, 0.4627, 0.4396], ["Si", 0.2423, 0.7336, 0.4244], ["Si", 0.5393, 0.0416, 0.4369], ["Si", 0.7336, 0.2604, 0.4315], ["Si", 0.5122, 0.5308, 0.4353], ["Si", 0.7054, 0.7131, 0.4414], ["Ge", 0.112, 0.3802, 0.3942], ["Si", 0.3682, 0.1193, 0.3941], ["Ge", 0.1229, 0.8613, 0.3819], ["Si", 0.3789, 0.6208, 0.3865], ["Ge", 0.6151, 0.3829, 0.3863], ["Si", 0.8813, 0.1301, 0.3955], ["Ge", 0.6412, 0.889, 0.3944], ["Si", 0.8543, 0.6203, 0.3949], ["Si", 0.0018, 0.2495, 0.3472], ["Ge", 0.2545, 0.0021, 0.3442], ["Si", 0.9841, 0.7359, 0.3455], ["Ge", 0.2438, 0.4993, 0.3453], ["Si", 0.4887, 0.2464, 0.3466], ["Ge", 0.7618, 0.0061, 0.3462], ["Si", 0.5071, 0.7562, 0.3473], ["Ge", 0.7499, 0.5003, 0.3436], ["Si", 0.1236, 0.1264, 0.3019], ["Si", 0.3764, 0.3736, 0.3019], ["Si", 0.1236, 0.6264, 0.3019], ["Si", 0.3764, 0.8736, 0.3019], ["Si", 0.6236, 0.1264, 0.3019], ["Si", 0.8764, 0.3736, 0.3019], ["Si", 0.6236, 0.6264, 0.3019], ["Si", 0.8764, 0.8736, 0.3019], ["Si", 0.9986, 0.0014, 0.2597], ["Si", 0.2514, 0.2486, 0.2597], ["Si", 0.9986, 0.5014, 0.2597], ["Si", 0.2514, 0.7486, 0.2597], ["Si", 0.4986, 0.0014, 0.2597], ["Si", 0.7514, 0.2486, 0.2597], ["Si", 0.4986, 0.5014, 0.2597], ["Si", 0.7514, 0.7486, 0.2597], ["Ge", 0.1236, 0.3736, 0.2166], ["Si", 0.3764, 0.1264, 0.2166], ["Ge", 0.1236, 0.8736, 0.2166], ["Si", 0.3764, 0.6264, 0.2166], ["Ge", 0.6236, 0.3736, 0.2166], ["Si", 0.8764, 0.1264, 0.2166], ["Ge", 0.6236, 0.8736, 0.2166], ["Si", 0.8764, 0.6264, 0.2166], ["Si", 0.9986, 0.2486, 0.1725], ["Ge", 0.2514, 0.0014, 0.1725], ["Si", 0.9986, 0.7486, 0.1725], ["Ge", 0.2514, 0.5014, 0.1725], ["Si", 0.4986, 0.2486, 0.1725], ["Ge", 0.7514, 0.0014, 0.1725], ["Si", 0.4986, 0.7486, 0.1725], ["Ge", 0.7514, 0.5014, 0.1725], ["Si", 0.1236, 0.1264, 0.1294], ["Si", 0.3764, 0.3736, 0.1294], ["Si", 0.1236, 0.6264, 0.1294], ["Si", 0.3764, 0.8736, 0.1294], ["Si", 0.6236, 0.1264, 0.1294], ["Si", 0.8764, 0.3736, 0.1294], ["Si", 0.6236, 0.6264, 0.1294], ["Si", 0.8764, 0.8736, 0.1294], ["Si", 0.9997, 0.0031, 0.0866], ["Si", 0.253, 0.2487, 0.0853], ["Si", 0.9963, 0.5036, 0.0883], ["Si", 0.2522, 0.7462, 0.0864], ["Si", 0.503, 0.0012, 0.085], ["Si", 0.7559, 0.2434, 0.0855], ["Si", 0.497, 0.5044, 0.087], ["Si", 0.7504, 0.7463, 0.0868], ["Ge", 0.1152, 0.3739, 0.0455], ["Si", 0.3842, 0.1315, 0.0404], ["Ge", 0.12, 0.8713, 0.0451], ["Si", 0.3728, 0.622, 0.0406], ["Ge", 0.6344, 0.3852, 0.0477], ["Si", 0.8824, 0.1192, 0.0383], ["Ge", 0.6244, 0.8642, 0.0414], ["Si", 0.875, 0.6247, 0.0435], ["Si", 0.9881, 0.2697, 0.9982], ["Ge", 0.2751, 0.9699, 0.0025], ["Si", 0.0007, 0.744, 0.0015], ["Ge", 0.2079, 0.5258, 0.9981], ["Si", 0.5135, 0.2721, 0.0037], ["Ge", 0.7925, 0.9428, 0.9963], ["Si", 0.4812, 0.7589, 0.9979], ["Ge", 0.7707, 0.4834, 0.9954], ["Al", 0.4172, 0.5268, 0.5277], ["Al", 0.0186, 0.7573, 0.6552], ["Al", 0.2227, 0.7581, 0.5848], ["N", 0.9029, 0.4473, 0.7116], ["N", 0.2217, 0.4721, 0.9326], ["Al", 0.6195, 0.4317, 0.8744], ["Al", 0.5122, 0.7659, 0.5778], ["Al", 0.397, 0.807, 0.6754], ["O", 0.7477, 0.4393, 0.5466], ["N", 0.7076, 0.2202, 0.7705], ["O", 0.2068, 0.191, 0.7811], ["N", 0.3236, 0.4901, 0.6763], ["N", 0.323, 0.2032, 0.6861], ["Al", 0.9609, 0.3017, 0.6808], ["Al", 0.0971, 0.353, 0.9201], ["O", 0.1273, 0.738, 0.8215], ["Al", 0.4439, 0.1087, 0.6551], ["Al", 0.3751, 0.9443, 0.746], ["Al", 0.7134, 0.1543, 0.9373], ["Al", 0.8406, 0.0299, 0.5656], ["Al", 0.9904, 0.7683, 0.5623], ["N", 0.5651, 0.4198, 0.8178], ["O", 0.4385, 0.6944, 0.5289], ["Al", 0.0092, 0.3856, 0.7538], ["N", 0.2406, 0.4788, 0.5214], ["O", 0.0028, 0.4937, 0.4909], ["Al", 0.7452, 0.4077, 0.6853], ["N", 0.4131, 0.1206, 0.5994], ["O", 0.5679, 0.5874, 0.8763], ["N", 0.6278, 0.9697, 0.8296], ["Al", 0.9155, 0.44, 0.8424], ["N", 0.9297, 0.0873, 0.6106], ["O", 0.2646, 0.9127, 0.555], ["Al", 0.4451, 0.2925, 0.5851], ["Al", 0.3336, 0.8834, 0.9235], ["N", 0.1276, 0.734, 0.5312], ["Al", 0.1406, 0.6015, 0.4984], ["N", 0.6582, 0.6896, 0.5852], ["O", 0.4293, 0.3687, 0.9782], ["Al", 0.8164, 0.6837, 0.7816], ["Al", 0.0903, 0.8112, 0.8729], ["N", 0.0246, 0.9584, 0.7725], ["O", 0.8671, 0.7017, 0.6579], ["N", 0.3926, 0.3653, 0.7612], ["Al", 0.1479, 0.6357, 0.9232], ["Al", 0.8826, 0.8194, 0.9129], ["Al", 0.9097, 0.6155, 0.7049], ["N", 0.6416, 0.6943, 0.7979], ["N", 0.4695, 0.4747, 0.5814], ["Al", 0.7047, 0.4893, 0.4936], ["N", 0.9814, 0.9379, 0.8783], ["Al", 0.8123, 0.1737, 0.7282], ["O", 0.4589, 0.0819, 0.7474], ["N", 0.0353, 0.3658, 0.5609], ["O", 0.1758, 0.0492, 0.6305], ["Al", 0.5389, 0.0684, 0.5625], ["O", 0.9242, 0.1319, 0.5306], ["Al", 0.4596, 0.9846, 0.8315], ["Al", 0.8413, 0.3911, 0.9207], ["Al", 0.6114, 0.3508, 0.767], ["N", 0.9897, 0.2181, 0.7322], ["Al", 0.5035, 0.281, 0.4836], ["N", 0.7668, 0.003, 0.7383], ["N", 0.0856, 0.9689, 0.4777], ["O", 0.3029, 0.8087, 0.467], ["Al", 0.432, 0.3216, 0.831], ["O", 0.4789, 0.3479, 0.8889], ["Al", 0.0668, 0.1127, 0.5046], ["O", 0.4271, 0.1568, 0.8362], ["N", 0.4465, 0.9649, 0.8907], ["Al", 0.6374, 0.45, 0.5918], ["N", 0.7548, 0.6561, 0.4897], ["Al", 0.7659, 0.723, 0.5421], ["O", 0.9837, 0.435, 0.8932], ["Al", 0.38, 0.7215, 0.7624], ["O", 0.7568, 0.6602, 0.7285], ["Al", 0.1514, 0.2666, 0.8287], ["Al", 0.4534, 0.4634, 0.7156], ["O", 0.8574, 0.8686, 0.5504], ["O", 0.8475, 0.2072, 0.9124], ["O", 0.5504, 0.6996, 0.9585], ["O", 0.2168, 0.0052, 0.7311], ["O", 0.4988, 0.22, 0.5352], ["Al", 0.1179, 0.8538, 0.7336], ["Al", 0.6093, 0.7099, 0.7396], ["N", 0.0894, 0.2327, 0.9603], ["N", 0.3793, 0.8594, 0.9783], ["O", 0.8663, 0.0885, 0.8297], ["O", 0.614, 0.1311, 0.8954], ["Al", 0.9106, 0.4782, 0.5481], ["Al", 0.6492, 0.6549, 0.9195], ["N", 0.6143, 0.1758, 0.4554], ["N", 0.8048, 0.3844, 0.4589], ["N", 0.8005, 0.2478, 0.6728], ["Al", 0.6912, 0.8155, 0.8346], ["N", 0.3652, 0.8699, 0.7991], ["O", 0.3691, 0.9676, 0.6725], ["Al", 0.0896, 0.1033, 0.7566], ["N", 0.7264, 0.5107, 0.9377], ["Al", 0.4543, 0.1424, 0.893], ["Al", 0.01, 0.1992, 0.5771], ["Al", 0.7864, 0.637, 0.6162], ["Al", 0.3626, 0.3687, 0.9297], ["N", 0.5488, 0.6843, 0.4456], ["N", 0.5185, 0.8497, 0.7202], ["N", 0.9689, 0.7303, 0.7463], ["N", 0.0179, 0.9045, 0.6869], ["N", 0.1072, 0.6509, 0.9778], ["N", 0.0754, 0.825, 0.608], ["N", 0.7175, 0.7987, 0.8927], ["Al", 0.6246, 0.9579, 0.8964], ["O", 0.0045, 0.7023, 0.9001], ["Al", 0.1165, 0.367, 0.5061], ["N", 0.6077, 0.4149, 0.7144], ["Al", 0.2634, 0.0551, 0.5825], ["Al", 0.1844, 0.4435, 0.5774], ["O", 0.5318, 0.912, 0.5583], ["N", 0.532, 0.4572, 0.4865], ["Al", 0.1819, 0.1379, 0.9271], ["O", 0.1487, 0.1338, 0.5541], ["Al", 0.1944, 0.8674, 0.5056], ["N", 0.8974, 0.631, 0.5701], ["Al", 0.3683, 0.5646, 0.6226], ["O", 0.6939, 0.0877, 0.5828], ["O", 0.8392, 0.8216, 0.8116], ["O", 0.4752, 0.6207, 0.7321], ["Al", 0.5318, 0.5856, 0.8215], ["Al", 0.9478, 0.1179, 0.8794], ["O", 0.0152, 0.3507, 0.81], ["N", 0.9009, 0.8319, 0.9707], ["O", 0.6165, 0.2103, 0.9743], ["Al", 0.6051, 0.0039, 0.7193], ["N", 0.1443, 0.5134, 0.7581], ["O", 0.0721, 0.6236, 0.678], ["Al", 0.9038, 0.9039, 0.7329], ["O", 0.329, 0.2071, 0.9208], ["Al", 0.0525, 0.6388, 0.7854], ["O", 0.362, 0.2971, 0.4603], ["O", 0.5032, 0.9477, 0.4753], ["Al", 0.4643, 0.7919, 0.4819], ["Al", 0.2039, 0.5886, 0.7055], ["N", 0.1262, 0.2351, 0.4732], ["Al", 0.2856, 0.4731, 0.7893], ["O", 0.9139, 0.5708, 0.8087], ["N", 0.3632, 0.6171, 0.8085], ["O", 0.2858, 0.3381, 0.6032], ["O", 0.2202, 0.5878, 0.599], ["O", 0.1508, 0.6367, 0.446], ["O", 0.272, 0.3744, 0.8347], ["O", 0.0944, 0.3267, 0.6542], ["N", 0.8852, 0.3694, 0.9768], ["O", 0.7261, 0.9952, 0.9447], ["Al", 0.3491, 0.2132, 0.7452], ["Al", 0.9387, 0.9444, 0.8212], ["Al", 0.7243, 0.0826, 0.8011], ["N", 0.2449, 0.7656, 0.8924], ["Al", 0.2371, 0.0596, 0.6795], ["Al", 0.7009, 0.1755, 0.6328], ["O", 0.2192, 0.9917, 0.9443], ["O", 0.7373, 0.4912, 0.6351], ["O", 0.7763, 0.3992, 0.8656], ["N", 0.1014, 0.1979, 0.8777], ["Al", 0.0311, 0.9772, 0.633], ["N", 0.2644, 0.7568, 0.7198], ["Al", 0.2905, 0.748, 0.8359], ["N", 0.3906, 0.7381, 0.6217], ["O", 0.597, 0.087, 0.6694], ["O", 0.5996, 0.2956, 0.6123], ["Al", 0.2517, 0.3368, 0.6586]]}, "definitions": "The barrier for holes is the channel's valence edge less the insulator's, and that for electrons is the insulator's conduction edge less the channel's. By our own rule, the glass's valence edge passes over one filled level for every 20 anions, which in oxides usually puts it 0.2 to 0.7 eV under the highest, and with nitrogen can put it further. Its conduction edge passes over up to as many empty levels that are spread over fewer than ten atoms.", "notes_on_the_results": {"why_null": "On silicon, melts by this potential put the conduction edges of Al₂O₃, AlN and ZrO₂ 0.9 to 1.7 eV below those from internal photoemission. Si₃Ge wasn't compared, but its faces are mostly silicon, so its barriers are left null too where the cations are mostly Al or mostly Zr."}, "run_times": ["r²SCAN and HSE06 on the channel's crystal in our DFT code (8 atoms): 120 s on 16 vCPUs (Intel Xeon).", "melt, quench and vibrations of the glass with PET-MAD, 6 runs (132 atoms): 2,852 to 2,933 s each on 4 vCPUs (AMD EPYC).", "r²SCAN relaxation of the glass in our DFT code, 6 runs (132 atoms): 133 to 817 s each on 16 vCPUs (AMD EPYC, Intel Xeon).", "levels of the glass in our DFT code, once with HSE06 and twice with dielectric-dependent PBE0, 6 runs (132 atoms): 118 to 254 s each on 16 vCPUs (AMD EPYC, Intel Xeon).", "melt and quench of the insulator on the channel with PET-MAD, 10 runs (257 atoms): 1,150 to 2,511 s each on 16 vCPUs (AMD EPYC).", "r²SCAN relaxation of the stack in our DFT code, 10 runs (257 atoms): 114 to 395 s each on 16 vCPUs (AMD EPYC, Intel Xeon)."]}